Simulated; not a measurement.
{"formula": "Ba12RhPd5", "space_group": "C2/m", "property": "orbital make-up of the electronic states", "method": {"name": "r²SCAN+rVV10, with Löwdin's projections of the states", "program": "our DFT code", "known_error": "In our tests on 61 crystals, our DFT code and VASP agreed within 0.05 eV on a centre and 1 point on a share nine times in ten, but another choice of orbitals often changes a share by 10 to 60% of itself, and typically moves a centre by 0.1 eV, or by 0.3 for an early metal's d and 0.7 for a metal's p."}, "notes": ["Our DFT code projects the states on free atoms' orbitals, made orthogonal by Löwdin's method, and our own script averages over energy, so counts and shares are approximate.", "A shell's centre is the mean energy of the middle 80% of its filled states, over all its element's atoms, and its marks are the means around their 10% and 90% points. Its count includes its share of the bonds, so a formally empty shell has one too.", "Energies are from the Fermi level, and states are counted down to −12 eV, or −17 for Ba 5p. A shell may have gaps between its marks, so its centre is a mean and needn't be a level. Weight in a distant band can pull a mark far out, and the centre too.", "Densities of states are of both spins, and are converged to about 5%, except beside narrow peaks and in dips. Those at the Fermi level are averaged over about 0.1 eV, so beside a steep edge they take in its tail.", "The rest of the states lies in shells that aren't named, such as most elements' outer s, or in no orbital, as between the atoms. Most metals' empty p shells aren't projected on, so their neighbours' counts and shares take in part of that weight.", "The empty d shell of Ba is projected on for the shares, and not for the counts.", "The d shell of Ba is wide enough to take in part of the neighbours' states, so its weight at the Fermi level can be too high.", "These states are calculated without spin–orbit coupling, which would split Ba 5p."], "values": {"filled_shells": {"Ba 5p": {"electrons_per_atom": 6.0, "centre_eV": -14.12, "lower_mark_eV": -14.4, "upper_mark_eV": -13.9}, "Rh 4d": {"electrons_per_atom": 9.1, "centre_eV": -1.73, "lower_mark_eV": -1.9, "upper_mark_eV": -1.5}, "Pd 4d": {"electrons_per_atom": 9.7, "centre_eV": -2.88, "lower_mark_eV": -3.1, "upper_mark_eV": -2.7}}, "states_at_the_fermi_level_per_eV_per_atom": 0.34, "mean_states_per_eV_per_atom_in_ranges_from_the_fermi_level": {"−1.5 to 0 eV": 0.52, "−0.3 to 0 eV": 0.54, "0 to 0.3 eV": 0.43, "0 to 1.5 eV": 1.09}, "shares_at_the_fermi_level_percent": {"Ba 5d": 68, "Pd 4d": 2, "Rh 4d": 1, "the rest": 29}, "states_at_the_fermi_level_per_eV_per_atom_of_its_element": {"Ba 5d": 0.34, "Rh 4d": 0.065, "Pd 4d": 0.021}}, "structure": {"cell": {"a": 7.875, "b": 13.652, "c": 15.061, "beta": 99.91}, "sites": [["Ba", "4i", 0.1288, 0, 0.3853], ["Ba", "4i", 0.2854, 0, 0.8872], ["Ba", "8j", 0.1281, 0.3333, 0.3831], ["Ba", "8j", 0.1982, 0.1612, 0.1128], ["Rh", "2a", 0, 0, 0], ["Pd", "2d", 0, 0.5, 0.5], ["Pd", "4g", 0, 0.3333, 0], ["Pd", "4h", 0, 0.1675, 0.5]], "relaxed_in": "r²SCAN+rVV10", "starting_structure": "a calculated one from the Alexandria database"}, "ground_state": {"method": "r²SCAN+rVV10", "program": "our DFT code", "energy_above_hull_meV_per_atom": 6, "magnetic_order": "none"}, "notes_on_the_results": {"notes": ["Within 1.5 eV of the Fermi level the density of states, per eV and atom and averaged over about 0.1 eV, is highest (1.84) at the upper end of that range. Within 1.5 eV of the Fermi level it is lowest (0.22) at −1.15 eV."]}, "run_times": {"this_property": ["Our DFT code, r²SCAN+rVV10 single point with density of states, 2 runs (18 atoms, 108 k-points, 500-point k-mesh for the density of states): 4.5 to 5.9 min each on 16 vCPUs (Intel Xeon).", "Of these, the runs added for the analysis of the shells (methods run: r²SCAN+rVV10) used 73 vCPU-minutes.", "Of these, the runs added for the analysis of the Fermi level (methods run: r²SCAN+rVV10) used 94 vCPU-minutes.", "A calculation may also rest on runs that weren't added for it."]}}